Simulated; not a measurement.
{"reaction": "[MoO₂(O₂)(OH)]⁻ + H₂O₂ ⇌ [MoO(O₂)₂(OH)(H₂O)]⁻", "what": "Exchange of hydroxide, oxide or water for H₂O₂, to give Mo(VI) with 2 × peroxide, at a net charge of −1", "ligand": {"name": "peroxide", "as_a_neutral_molecule": "H₂O₂", "SMILES_without_its_movable_protons,_and_with_its_donors_numbered": "[O-:1][O-:2]"}, "about": "An equilibrium in water at 25 °C and infinite dilution, of the sort that decides what wet etches, cleans and polishes dissolve and keep in solution. A complex here has one central atom, and is given in its lowest form found, with whatever number of bound waters that has. Ions and ligands are crossed to fill series, so many of these species would really precipitate, polymerise or react further, or form too slowly to be seen, and none of that is considered.", "series": ["Exchange of hydroxide, oxide or water for H₂O₂, to give M(VI) with 2 × peroxide, at a net charge of −1", "Exchange of hydroxide, oxide or water for L, with a charge of 0, to give Mo(VI) with 2 × L, at a net charge of −1", "Exchange of hydroxide, oxide or water for H₂O₂, to give Mo(VI) with n × peroxide, at a net charge of −1", "Exchange of hydroxide, oxide or water for H₂O₂, to give Mo(VI) with 2 × peroxide, at a net charge of q"], "method": {"solvent": "There are two models of the water, both inside a continuum. The fuller one gives each solute 12 explicit outer waters, beyond any that are bound to its centre. The other has no outer waters. The continuum has no hydrogen bonds, and hydrates small or highly charged ions too weakly, so without outer waters a reaction that neutralises charge is often too favourable by many powers of ten.", "structures": "The learned potential OrbMol-v2, with a cheap continuum and corrections from DFT, searched the number of bound waters, the donors, the protons' places, the shape and the conformation. The lowest forms were then relaxed in B3LYP-D4 by PySCF, in C-PCM water with SMD's radii, with def2-SVP on H to F, def2-TZVP on heavier atoms (less the main groups' f functions), and diffuse functions on N, chalcogens and halogens. They were ranked by their free energy in ωB97M-V, the main method, less 8 kJ/mol for each bound water, which is our estimate of its gain from outer waters. The lowest was given outer waters, as were any close second and any likely form with one or two more bound waters, which may last only among outer ones. The lowest of those was then taken, by that method and the potential's vibrations, or by DFT's own where those were in doubt. It's used in every method. The model with no outer waters uses the form from which that cluster was begun, which needn't be its own lowest. Except under its clusters, a species is described below as it is with no outer waters.", "outer_waters": "The learned potential searched about 250 arrangements of the outer waters on that form, and B3LYP-D4 relaxed the whole of the likeliest cluster in which the solute keeps its protons and ligands. Its vibrations are from one-sided differences of DFT's forces, less the potential's estimate of their anharmonic error. A solute X has the chemical potential of X(H₂O)₁₂, less that of (H₂O)₁₂ at a twelfth of the liquid's concentration. One minimum so stands for the liquid's many arrangements. Bound waters may come off as it relaxes, which leaves more than 12 outer ones, and those further ones are subtracted at water's own chemical potential. The solute's conformation isn't searched again among the waters, so it may keep an inner hydrogen bond that they would really open. A free ligand, or an ion with only water's ligands, usually has the mean of two or three independent searches. Any CCSD(T) value with outer waters is ωB97M-V's, plus what CCSD(T) changes in the reaction without them, in which each proton is for this counted as H₃O⁺ less H₂O. There is none if a species has another form among the waters.", "free_energies": "All methods share the terms for nuclear motion: a rigid rotor with B3LYP-D4's unscaled harmonic vibrations, from differences of its forces, with Grimme's free-rotor entropy for modes under about 100 cm⁻¹. Small imaginary wavenumbers, which waters' nearly free turns often give, count as real. The terms include the spin's multiplicity and the symmetry number, which for a complex and its clusters is that of its donors on the nearest ideal polyhedron, halved if it's chiral and its ligand isn't. A linear complex has the whole molecule's, if that is larger. Other forms, conformers and orbital degeneracy aren't counted. Solutes are at 1 mol/L, and water is the pure liquid.", "stand_ins": "So it searched again, with a closed-shell element standing in for the centre, for the forms and outer waters of [MoO₂(O₂)(OH)]⁻, and for the forms and outer waters of [MoO(O₂)₂(OH)]⁻. DFT relaxed both results with the real element, and the second was taken if it was clearly lower or a new form.", "energies": "Final energies are single points by PySCF, in the def2-TZVPD basis with density fitting, in SMD's continuum of water at 25 °C, with SMD18's radii for Br and I and at least 2 Å for each metal. Elements past Kr have def2's scalar-relativistic core potentials, and there is no other relativity, no spin–orbit coupling and no counterpoise correction. The second continuum is C-PCM, with 1.2 times the van der Waals radii (1.32 Å for H, and at least 2.4 Å for metals) and no surface tensions. The values in a vacuum are on the same structures. There most ions with two or more negative charges don't bind their last electrons, which only the basis holds in. CCSD(T) is a composite estimate of its basis limit in a vacuum, with ωB97M-V's solvation energy added: Hartree–Fock in quadruple zeta, MP2's correlation extrapolated from triple and quadruple zeta (both by PySCF), and Psi4's DLPNO-CCSD(T) less its local MP2 in triple zeta, with its normal cut-offs, but for a tight one on pairs and looser ones on triples. The bases are jun-cc-pV(n+d)Z for H, B to F and Al to Cl, cc-pwCVnZ for the d block, and aug-cc-pwCVnZ less its highest diffuse shell for the heavier p block, with core potentials from Cu on. The d block's outer cores and the heavier p block's d shells are correlated, and other cores are frozen. On 14 small reactions of ours, the local approximation was 0.014 eV (0.6% of their mean size) from canonical CCSD(T) on average, and at most 0.04 eV (3%), and bound every complex a little too weakly. The local approximation can err more for a metal's oxo ions than for other species. On seven such reactions it was within 0.04 eV of canonical CCSD(T) for four, and off by 1.0, 2.2 and 2.3 powers of ten for the rest, the last being for HMnO₄'s pKa with no outer waters, which it puts at −2.0 against the canonical −4.3 (about 50% off). ", "water": "With outer waters, a water molecule's chemical potential is the step from (H₂O)₁₂ to (H₂O)₁₃, by the means of about 16 searches of each. Without them, it's that of one molecule in the continuum, at 55.34 mol/L.", "properties": "Charges, spins and Wiberg's bond orders are of ωB97M-V's orbitals in SMD, in intrinsic atomic orbitals that are built on the free atoms' Hartree–Fock orbitals. The frontier levels are that calculation's too, where the lowest empty one is often a diffuse state, and the dipole is about the centre of mass.", "tests": "Of 464 species that were searched again with twice the starts, 13 came out over 14 kJ/mol lower with outer waters, which is 2.5 powers of ten in a constant, and 13 as much higher. The largest fall was 25 kJ/mol. Of 925 searches of outer waters on ions that had several, 1 ended over 25 kJ/mol above their middle one, or the lower of two. Such a stray is left out, but wouldn't be noticed in a complex with a ligand, which nearly always has only one. In 189 reactions with no outer waters, ωB97M-V/def2-QZVPPD was 2.9 kJ/mol from the main method on average (4.2% of their free energies' mean size). In 189 reactions with no outer waters, ωB97M-V by Psi4 was 0.9 kJ/mol from the main method on average (1.3% of their free energies' mean size).", "runs": "The runs below include those on rival forms, whose warnings needn't apply to the forms that are used."}, "results": [{"model": "with 12 outer waters", "equation": "[MoO₂(O₂)(OH)]⁻ + H₂O₂ ⇌ [MoO(O₂)₂(OH)(H₂O)]⁻", "known_error": "We found too few measured constants of this sort to check it. As a rough guide, this is the check of our binding constants. Against 553 binding constants that were measured, or follow from measured constants, ωB97M-V's values with 12 outer waters were 2.5 powers of ten off on average (50% of their mean size), with a mean error of +1.8.", "scatter": "Independent searches of one solute's outer waters scatter by about 6 kJ/mol, which here is a standard deviation of about 1.5 in the value.", "log₁₀ K of exchange": {"ωB97M-V": 5.3, "PBE0-D3(BJ)": 2.4, "r²SCAN-D4": 5.4}, "agreement": "The 3 methods agree in sign, and span 3.0, or 57% of ωB97M-V's value. They share the structures and the model of the water, whose errors aren't in that spread."}, {"model": "with no outer waters", "equation": "[MoO₂(O₂)(OH)]⁻ + H₂O₂ ⇌ [MoO(O₂)₂(OH)]⁻ + H₂O", "known_error": "We found too few measured constants of this sort to check it. As a rough guide, this is the check of our binding constants. Against 553 binding constants that were measured, or follow from measured constants, ωB97M-V's values with no outer waters were 9.3 powers of ten off on average (185% of their mean size), with a mean error of +9.3.", "log₁₀ K of exchange": {"ωB97M-V": 4.5, "PBE0-D3(BJ)": 4.6, "r²SCAN-D4": 6.3, "LC-ωPBE-D3(BJ)": 4.6, "CCSD(T)": 5.4}, "agreement": "The 5 methods agree in sign, and span 1.8, or 40% of ωB97M-V's value. They share the structures and the model of the water, whose errors aren't in that spread.", "in_another_continuum": {"ωB97M-V in C-PCM": 5.2}}], "free_energy's_parts_kJ_per_mol": {"ωB97M-V energy in a vacuum": -57.5, "ωB97M-V SMD solvation": 15.9, "B3LYP-D4 nuclear motion, with spin and symmetry": 15.7, "total with no outer waters": -25.9, "ωB97M-V change to the model with outer waters": -4.2, "total with 12 outer waters": -30.1}, "species": [{"species": "[MoO₂(O₂)(OH)]⁻", "spin": "singlet", "coordination_number": 5, "shape": "irregular, and nearest to trigonal bipyramidal", "bonds_to_the_centre": [{"donor": "O of O₂", "B3LYP-D4_lengths_Å": [1.931, 1.986], "ωB97M-V_bond_orders": [0.71, 0.58]}, {"donor": "O", "B3LYP-D4_lengths_Å": [1.722, 1.722], "ωB97M-V_bond_orders": [1.59, 1.58]}, {"donor": "OH", "B3LYP-D4_lengths_Å": [1.924], "ωB97M-V_bond_orders": [0.73]}], "ωB97M-V_charges_e": {"Mo": 1.88, "O₂": -0.99, "O, on average": -0.73, "OH": -0.44}, "most_positive_proton": {"on": "O", "ωB97M-V_charge_e": 0.412, "B3LYP-D4_bond_length_Å": 0.971}, "ωB97M-V_levels_eV": {"highest filled": -9.569, "lowest empty": 0.735}, "ωB97M-V_dipole_D": 2.88, "ωB97M-V_SMD_solvation_energy_kJ_per_mol": -259.0, "CCSD_T1_diagnostic": 0.0252, "B3LYP-D4_zero_point_energy_kJ_per_mol": 62.9, "symmetry_number": 1, "searched": {"relaxations by the learned potential": 792, "constitutions ranked by DFT": 81, "forms that DFT began to relax": 14}, "its_clusters_with_outer_waters": [{"hydrogen_bonds_given_to_the_outer_waters": 1, "hydrogen_bonds_taken_from_them": 6, "ωB97M-V_charge_on_them_e": -0.22, "B3LYP-D4_bonds_to_the_centre_Å": {"O of O₂": [1.933, 2.006], "O": [1.708, 1.73], "OH": [1.917]}, "ωB97M-V_chemical_potential_less_that_with_no_outer_waters_kJ_per_mol": 15.0}]}, {"species": "H₂O₂", "spin": "singlet", "the_ligands'_movable_protons_are_on": {"O": 2}, "most_positive_proton": {"on": "O", "ωB97M-V_charge_e": 0.427, "B3LYP-D4_bond_length_Å": 0.975}, "ωB97M-V_most_negative_donor's_charge_e": -0.43, "ωB97M-V_levels_eV": {"highest filled": -11.226, "lowest empty": 1.436}, "ωB97M-V_dipole_D": 2.77, "ωB97M-V_SMD_solvation_energy_kJ_per_mol": -37.8, "CCSD_T1_diagnostic": 0.012, "B3LYP-D4_zero_point_energy_kJ_per_mol": 68.7, "symmetry_number": 2, "searched": {"relaxations by the learned potential": 88, "constitutions ranked by DFT": 1, "forms that DFT began to relax": 1}, "its_clusters_with_outer_waters": [{"hydrogen_bonds_given_to_the_outer_waters": 2, "hydrogen_bonds_taken_from_them": 3, "ωB97M-V_charge_on_them_e": 0.06, "ωB97M-V_chemical_potential_less_that_with_no_outer_waters_kJ_per_mol": 17.4}, {"hydrogen_bonds_given_to_the_outer_waters": 2, "hydrogen_bonds_taken_from_them": 3, "ωB97M-V_charge_on_them_e": 0.05, "ωB97M-V_chemical_potential_less_that_with_no_outer_waters_kJ_per_mol": 14.0}, {"hydrogen_bonds_given_to_the_outer_waters": 2, "hydrogen_bonds_taken_from_them": 3, "ωB97M-V_charge_on_them_e": 0.04, "ωB97M-V_chemical_potential_less_that_with_no_outer_waters_kJ_per_mol": 11.1}]}, {"species": "[MoO(O₂)₂(OH)]⁻", "spin": "singlet", "coordination_number": 6, "shape": "irregular, and nearest to pentagonal pyramidal", "bonds_to_the_centre": [{"donor": "O of O₂", "B3LYP-D4_lengths_Å": [1.944, 1.946, 1.951, 1.951], "ωB97M-V_bond_orders": [0.7, 0.7, 0.68, 0.68]}, {"donor": "O", "B3LYP-D4_lengths_Å": [1.684], "ωB97M-V_bond_orders": [1.8]}, {"donor": "OH", "B3LYP-D4_lengths_Å": [1.957], "ωB97M-V_bond_orders": [0.66]}], "ωB97M-V_charges_e": {"Mo": 1.87, "O₂, on average": -0.9, "O": -0.59, "OH": -0.47}, "most_positive_proton": {"on": "O", "ωB97M-V_charge_e": 0.401, "B3LYP-D4_bond_length_Å": 0.971}, "ωB97M-V_levels_eV": {"highest filled": -9.58, "lowest empty": 0.814}, "ωB97M-V_dipole_D": 2.64, "ωB97M-V_SMD_solvation_energy_kJ_per_mol": -250.2, "CCSD_T1_diagnostic": 0.0245, "B3LYP-D4_zero_point_energy_kJ_per_mol": 73.3, "symmetry_number": 1, "searched": {"relaxations by the learned potential": 1056, "constitutions ranked by DFT": 105, "forms that DFT began to relax": 22}, "other_forms": [{"form": "[MoO(O₂)₂(OH)(H₂O)]⁻", "spin": "singlet", "shape": "pentagonal bipyramidal", "donors": {"O of O₂": 4, "OH": 1, "H₂O": 1, "O": 1}, "free_energy_above_it_with_no_outer_waters_kJ_per_mol": {"ωB97M-V": 5.7, "PBE0-D3(BJ)": 12.0, "r²SCAN-D4": 4.4, "LC-ωPBE-D3(BJ)": 10.1}}], "B3LYP-D4_harmonic_wavenumbers_cm⁻¹": "137 149 232 241 251 288 299 342 517 542 575 593 632 832 929 941 987 3770", "B3LYP-D4_atoms_Å": "Mo 0.000 0.000 0.000; O 0.476 -0.838 1.691; O 1.654 -0.461 0.926; O -1.289 -0.706 -1.272; O -1.685 -0.977 0.101; O -0.387 1.606 0.327; O 1.215 0.102 -1.531; H 0.757 0.223 -2.379", "its_clusters_with_outer_waters": [{"its_form_in_this_cluster": {"form": "[MoO(O₂)₂(OH)(H₂O)]⁻", "spin": "singlet", "shape": "pentagonal bipyramidal", "donors": {"O of O₂": 4, "O": 1, "OH": 1, "H₂O": 1}}, "hydrogen_bonds_given_to_the_outer_waters": 3, "hydrogen_bonds_taken_from_them": 5, "ωB97M-V_charge_on_them_e": -0.12, "B3LYP-D4_bonds_to_the_centre_Å": {"O of O₂": [1.944, 1.946, 1.955, 1.986], "O": [1.683], "OH": [1.973], "H₂O": [2.537]}, "ωB97M-V_chemical_potential_less_that_with_no_outer_waters_kJ_per_mol": 16.0}], "the_first_cluster's_B3LYP-D4_atoms_Å": "Mo 0.000 0.000 0.000; O -0.471 -0.469 1.827; O 0.917 -0.060 1.715; O -0.583 -0.783 -1.730; O -1.542 -1.003 -0.662; O -0.546 1.586 -0.134; O 1.814 0.212 -0.746; H 1.830 0.492 -1.704; O 3.025 2.444 0.272; H 2.607 1.593 -0.012; H 3.924 2.204 0.542; O 0.346 -3.508 2.674; H 0.479 -3.153 1.762; H 0.697 -4.411 2.644; O 0.837 -2.386 0.205; H 0.620 -2.909 -0.601; H 1.819 -2.324 0.218; O 0.030 -3.419 -2.226; H 0.760 -3.548 -2.850; H -0.196 -2.464 -2.291; O 1.887 1.209 -3.255; H 0.931 1.303 -3.472; H 2.188 2.108 -2.983; O 0.266 0.212 5.051; H 0.863 -0.539 4.791; H 0.436 0.355 5.993; O 3.484 -1.597 0.232; H 3.005 -0.856 -0.229; H 4.174 -1.901 -0.376; O 1.859 -1.871 4.343; H 2.612 -1.543 3.797; H 1.343 -2.462 3.746; O -0.890 1.229 -3.599; H -0.952 0.492 -2.950; H -1.201 0.854 -4.436; O 2.790 3.622 -2.208; H 2.961 3.272 -1.298; H 3.658 3.893 -2.542; O 3.970 -0.875 2.835; H 3.865 -1.144 1.890; H 4.830 -1.232 3.103; O 0.316 2.538 3.546; H 0.328 1.717 4.092; H 0.348 3.260 4.190"}], "run_times": ["a search by a learned potential (OrbMol-v2, with a cheap continuum), with single points by B3LYP-D4 in C-PCM water in PySCF, 4 runs (3 to 17 atoms): 18 to 141 s each on 8 vCPUs (AMD EPYC, Intel Xeon).", "relaxation of the likeliest forms by B3LYP-D4 in C-PCM water, in PySCF, 7 runs (3 to 10 atoms): 17 to 204 s each on 4 vCPUs (AMD EPYC, Intel Xeon).", "a search by a learned potential (OrbMol-v2, with a cheap continuum), with single points and forces by B3LYP-D4 in C-PCM water in PySCF, 4 runs (16 to 17 atoms): 183 to 444 s each on 8 vCPUs (AMD EPYC, Intel Xeon).", "a search by a learned potential (OrbMol-v2, with a cheap continuum and a closed-shell stand-in for the centre), with single points by B3LYP-D4 in C-PCM water in PySCF, 2 runs (16 to 17 atoms): 146 to 162 s each on 8 vCPUs (AMD EPYC, Intel Xeon).", "a search by a learned potential (OrbMol-v2, with a cheap continuum and a closed-shell stand-in for the centre), with single points and forces by B3LYP-D4 in C-PCM water in PySCF, 4 runs (16 to 17 atoms): 189 to 855 s each on 8 vCPUs (AMD EPYC, Intel Xeon).", "vibrations by B3LYP-D4 in C-PCM water, in PySCF, 5 runs (3 to 11 atoms): 5 to 324 s each on 4 vCPUs (AMD EPYC, Intel Xeon).", "def2-TZVPD single points in PySCF, in four functionals in SMD water, and in ωB97M-V also in C-PCM and a vacuum, 11 runs (3 to 11 atoms): 11 to 216 s each on 4 vCPUs (AMD EPYC, Intel Xeon).", "a search for forms with more bound waters by a learned potential (OrbMol-v2, with a cheap continuum), with single points by B3LYP-D4 in C-PCM water in PySCF (13 atoms): 49 s on 8 vCPUs (Intel Xeon).", "a search of outer waters by a learned potential (OrbMol-v2, with a cheap continuum), 6 runs (40 to 47 atoms): 395 to 951 s each on 32 vCPUs (AMD EPYC, Intel Xeon).", "relaxation with outer waters by B3LYP-D4 in C-PCM water, in PySCF, 9 runs (40 to 47 atoms): 251 to 1,305 s each on 16 vCPUs (AMD EPYC, Intel Xeon).", "a search of outer waters by a learned potential (OrbMol-v2, with a cheap continuum), with a closed-shell stand-in for the centre, 3 runs (43 to 47 atoms): 694 to 1,023 s each on 32 vCPUs (AMD EPYC, Intel Xeon).", "vibrations with outer waters by B3LYP-D4 in C-PCM water, in PySCF, 5 runs (40 to 44 atoms): 796 to 2,348 s each on 32 vCPUs (AMD EPYC, Intel Xeon).", "def2-TZVPD single points in PySCF, in three functionals in SMD water, 3 runs (43 to 47 atoms): 791 to 1,331 s each on 16 vCPUs (AMD EPYC, Intel Xeon).", "def2-TZVPD single points in PySCF, in three functionals in SMD water, 3 runs (40 atoms): 822 to 1,223 s each on 8 vCPUs (AMD EPYC).", "relaxation of the likeliest forms by B3LYP-D4 in C-PCM water, in PySCF, 3 runs (11 to 14 atoms): 117 to 339 s each on 8 vCPUs (AMD EPYC)."]}